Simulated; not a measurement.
{"material": "Pd(111) on Ta₂O₅(100) (B-type pentoxide structure)", "family": "metal films on oxides and halides", "design": {"metal": "Pd(111)", "substrate": "Ta2O5(100)"}, "interface": "Pd(111) on Ta₂O₅(100) (B-type pentoxide structure)", "metal_structure": "fcc", "model": "A clean film on a clean face, at 0 K. It is strained to a common cell with at least six of its atoms to a layer, and never to a smaller one or a multiple of that, even where the two lattices match, so it usually meets the face at many different sites. The work of adhesion is the work to part them, or twice the metal's surface energy if that is less. The contact angle follows from it by the Young–Dupré equation.", "method": "r²SCAN+rVV10 with PAW at 450 eV, in the DFT code. The learned potential PET-MAD searched for the face's reconstruction and the film's placing, and DFT relaxed the lowest that it found, with the ceramic's lower half held and the film's outer layers rigid. There is no dipole correction. Each material's crystal and surface energy, and an insulator's band edges, were calculated once beforehand, and aren't among this design's timed runs.", "check_against_measurements": {"summary": "The work of adhesion was compared with published wetting, mostly read at second hand (Harding 1970, Ogino 1973, Li 1992, Gladkikh 2015, and others). Nearly all is of liquid drops, whose works were divided by 0.78, the median ratio of the liquids' measured tensions to the calculated surface energies. On 46 pairs, changes were 0.73 J/m² off, against 0.84 for predicting none, but changes of substrate alone were no better than predicting none, and Fe, Co and Ni on silica came out about 1 J/m² too low. So the least change is supported only for a change of metal. A single contact angle, fitted to all pairs, does better, at 0.60. Pairs that reacted in the laboratory were left out, though some are allowed here, such as Ti on MgO. The angle was not scored, and the height and the barrier are unchecked. Three pairs that were found later, on Y₂O₃ and BaTiO₃, were missed by 0.4 to 0.6 J/m², and leave those figures nearly as they are. Only 16 of the listed crystals were compared, so the rest are unchecked, as are films of Sb, Bi and compounds.", "properties": {"work of adhesion": {"bar": "missed, with an error in a change of 0.73 J/m² where at most 0.45 was allowed, and 73% of signs right where 80% were needed", "least_change_taken_as_resolved": "0.8 J/m²"}}, "failed": {"a work of adhesion's change between two substrates": "an error in a change of 0.68 J/m², against a bar of 0.45 and 0.60 for predicting no change"}}, "warnings": ["There is no Hubbard U, and no spin unless the metal is a magnet, so electrons that pass to the oxide's cations are poorly described."], "work_of_adhesion_J_per_m2": 1.03, "work_to_part_J_per_m2": 1.03, "work_to_part_before_sides_relax_J_per_m2": 1.21, "work_to_part_by_PET_MAD_J_per_m2": 0.64, "given_back_as_sides_relax_J_per_m2": {"film": 0.02, "ceramic": 0.17}, "contact_angle_degrees": 117, "metal_surface_energy_J_per_m2": 1.89, "ceramic_surface_energy_mean_of_both_faces_J_per_m2": 1.26, "first_layer_above_highest_ceramic_atom_angstrom": 2.06, "first_layer_to_nearest_ceramic_atom": {"Pd–O": {"least_angstrom": 2.22, "mean_angstrom": 2.6, "film_atoms": 17, "film_atoms_near_the_least": 8, "near_means_within_angstrom": 0.35}, "Pd–Ta": {"least_angstrom": 2.82, "mean_angstrom": 3.21, "film_atoms": 17, "film_atoms_near_the_least": 8, "near_means_within_angstrom": 0.35}}, "in_the_top_angstrom_of_a_cell_of_the_bare_face": "4 O and 2 Ta", "area_angstrom2": 106.8, "film_principal_strains": [0.0128, -0.0537], "angle_as_laid_between_film_shortest_in_plane_bond_and_face_shortest_repeat_degrees": 14.2, "k_mesh": [3, 3, 1], "electron_barrier_with_HSE06_edges_eV": 1.18, "ceramic_HSE06_gap_on_its_mesh_eV": 4.79, "barrier_range_over_the_middle_atoms_eV": 0.16, "barrier_definition": "The bulk's HSE06 conduction edge, lined up on the electrostatic potential at the slab's middle atoms, less the slab's r²SCAN+rVV10 Fermi level. The range is the span of those atoms' line-ups. That span is between single sites of a thin, relaxed slab, and isn't the mean's error. In 173 test designs the innermost atoms alone moved the mean by at most about 0.25 eV.", "bulk_HSE06_and_r2SCAN_edges_seconds_on_16_CPUs": 100, "crystals": ["Ta₂O₅ is indexed in C2/c, with a = 12.782 Å, b = 4.846 Å, c = 5.512 Å, β = 104.2°, as DFT relaxed it. It started from the Crystallography Open Database's entry 1528678, of Nb2O5, which PET-MAD relaxed first."], "structure_relaxed_by_PET_MAD": {"cell_angstrom": [[-9.691, 0.0, 0.0], [-4.846, -11.024, 0.0], [0.0, 0.0, 31.318]], "elements": ["O", "O", "O", "O", "O", "O", "O", "O", "Ta", "Ta", "Ta", "Ta", "Ta", "Ta", "Ta", "Ta", "O", "O", "O", "O", "O", "O", "O", "O", "O", "O", "O", "O", "O", "O", "O", "O", "O", "O", "O", "O", "O", "O", "O", "O", "Ta", "Ta", "Ta", "Ta", "Ta", "Ta", "Ta", "Ta", "O", "O", "O", "O", "O", "O", "O", "O", "O", "O", "O", "O", "O", "O", "O", "O", "Ta", "Ta", "Ta", "Ta", "Ta", "Ta", "Ta", "Ta", "O", "O", "O", "O", "O", "O", "O", "O", "O", "O", "O", "O", "O", "O", "O", "O", "O", "O", "O", "O", "O", "O", "O", "O", "Ta", "Ta", "Ta", "Ta", "Ta", "Ta", "Ta", "Ta", "O", "O", "O", "O", "O", "O", "O", "O", "Pd", "Pd", "Pd", "Pd", "Pd", "Pd", "Pd", "Pd", "Pd", "Pd", "Pd", "Pd", "Pd", "Pd", "Pd", "Pd", "Pd", "Pd", "Pd", "Pd", "Pd", "Pd", "Pd", "Pd", "Pd", "Pd", "Pd", "Pd", "Pd", "Pd", "Pd", "Pd", "Pd", "Pd", "Pd", "Pd", "Pd", "Pd", "Pd", "Pd", "Pd", "Pd", "Pd", "Pd", "Pd", "Pd", "Pd", "Pd", "Pd", "Pd", "Pd", "Pd", "Pd", "Pd", "Pd", "Pd", "Pd", "Pd", "Pd", "Pd", "Pd", "Pd", "Pd", "Pd", "Pd", "Pd", "Pd", "Pd"], "positions_angstrom": [[-9.545, -5.083, 5.5], [-4.699, -5.083, 5.5], [-9.545, -10.595, 5.5], [-4.699, -10.595, 5.5], [-4.989, -2.327, 5.5], [-9.835, -2.327, 5.5], [-4.989, -7.839, 5.5], [-9.835, -7.839, 5.5], [-8.612, -1.079, 6.303], [-3.766, -1.079, 6.303], [-8.612, -6.591, 6.303], [-3.766, -6.591, 6.303], [-5.924, -3.836, 6.302], [-10.769, -3.836, 6.302], [-5.924, -9.348, 6.302], [-10.769, -9.348, 6.302], [-7.401, -2.585, 6.341], [-2.555, -2.585, 6.341], [-7.401, -8.098, 6.341], [-12.247, -8.098, 6.341], [-11.979, -10.855, 6.339], [-7.133, -10.855, 6.339], [-7.133, -5.342, 6.339], [-11.979, -5.342, 6.339], [-9.205, -0.983, 8.094], [-4.359, -0.983, 8.094], [-9.205, -6.495, 8.094], [-4.359, -6.495, 8.094], [-5.333, -3.739, 8.094], [-10.179, -3.739, 8.094], [-5.333, -9.252, 8.094], [-10.179, -9.252, 8.094], [-6.991, -1.868, 9.439], [-2.145, -1.868, 9.439], [-6.991, -7.38, 9.439], [-11.836, -7.38, 9.439], [-7.547, -4.624, 9.439], [-2.701, -4.624, 9.439], [-7.547, -10.136, 9.439], [-12.393, -10.136, 9.439], [-6.042, -3.396, 9.828], [-10.888, -3.396, 9.828], [-6.042, -8.908, 9.828], [-10.888, -8.908, 9.828], [-8.495, -0.64, 9.827], [-3.649, -0.64, 9.827], [-8.495, -6.152, 9.827], [-3.649, -6.152, 9.827], [-5.196, -5.192, 10.637], [-10.042, -5.192, 10.637], [-5.196, -10.705, 10.637], [-10.042, -10.705, 10.637], [-9.341, -2.436, 10.637], [-4.496, -2.436, 10.637], [-9.341, -7.949, 10.637], [-4.496, -7.949, 10.637], [-6.922, -3.512, 11.766], [-2.075, -3.51, 11.771], [-6.922, -9.02, 11.77], [-11.766, -9.023, 11.766], [-7.616, -0.754, 11.766], [-2.771, -0.752, 11.766], [-7.615, -6.266, 11.769], [-2.774, -6.265, 11.769], [-6.058, -5.324, 12.539], [-10.918, -5.317, 12.56], [-6.061, -10.829, 12.541], [-10.907, -10.833, 12.54], [-8.478, -2.567, 12.537], [-3.628, -2.56, 12.547], [-8.476, -8.071, 12.552], [-3.624, -8.075, 12.551], [-5.13, -1.333, 12.966], [-9.977, -1.331, 12.961], [-5.129, -6.848, 12.966], [-9.98, -6.844, 12.958], [-9.414, -4.088, 12.965], [-4.558, -4.086, 12.96], [-9.408, -9.598, 12.963], [-4.561, -9.601, 12.96], [-7.783, -2.2, 14.3], [-2.93, -2.195, 14.312], [-7.806, -7.693, 14.325], [-12.615, -7.714, 14.311], [-6.745, -4.943, 14.3], [-11.61, -4.978, 14.329], [-6.77, -10.457, 14.303], [-11.606, -10.46, 14.3], [-9.47, -0.454, 15.972], [-4.612, -0.443, 15.994], [-9.443, -5.934, 16.012], [-4.554, -5.917, 15.963], [-5.105, -3.155, 16.015], [-9.976, -3.195, 15.96], [-5.07, -8.7, 15.914], [-9.899, -8.736, 16.029], [-8.423, -2.073, 16.059], [-3.543, -2.035, 16.081], [-8.4, -7.545, 16.105], [-3.554, -7.551, 16.08], [-6.116, -4.787, 16.063], [-10.995, -4.812, 16.107], [-6.124, -10.296, 16.057], [-10.992, -10.334, 16.07], [-7.576, -3.702, 16.824], [-2.689, -3.635, 16.869], [-7.432, -9.087, 16.895], [-12.371, -9.198, 16.842], [-7.03, -0.932, 16.823], [-2.214, -0.82, 16.877], [-6.97, -6.389, 16.834], [-11.831, -6.459, 16.893], [-17.091, -11.223, 19.002], [-14.549, -10.482, 18.952], [-12.001, -9.772, 18.951], [-19.121, -9.196, 18.973], [-16.55, -8.603, 18.99], [-17.652, -13.795, 18.987], [-15.068, -13.097, 18.968], [-12.516, -12.371, 18.933], [-19.648, -11.788, 18.957], [-18.258, -16.34, 19.014], [-15.641, -15.675, 19.009], [-13.082, -14.994, 18.924], [-20.208, -14.387, 18.963], [-13.995, -7.887, 18.962], [-16.249, -18.218, 18.958], [-23.384, -17.624, 18.987], [-20.827, -17.007, 18.912], [-18.537, -10.638, 21.259], [-15.979, -10.005, 21.287], [-13.432, -9.344, 21.294], [-10.864, -8.666, 21.246], [-17.992, -8.038, 21.293], [-19.099, -13.234, 21.261], [-16.532, -12.604, 21.304], [-13.964, -11.941, 21.252], [-11.41, -11.246, 21.26], [-19.709, -15.835, 21.25], [-17.12, -15.194, 21.324], [-14.53, -14.533, 21.26], [-21.665, -13.85, 21.267], [-20.285, -18.429, 21.26], [-17.717, -17.781, 21.295], [-15.132, -17.12, 21.301], [-22.259, -16.458, 21.273], [-20.003, -10.132, 23.571], [-17.438, -9.484, 23.571], [-14.872, -8.835, 23.571], [-12.307, -8.187, 23.571], [-9.741, -7.538, 23.571], [-20.573, -12.726, 23.571], [-18.008, -12.078, 23.571], [-15.442, -11.429, 23.571], [-12.877, -10.781, 23.571], [-21.143, -15.32, 23.571], [-18.578, -14.672, 23.571], [-16.012, -14.023, 23.571], [-13.447, -13.375, 23.571], [-21.713, -17.914, 23.571], [-19.148, -17.266, 23.571], [-16.582, -16.617, 23.571], [-14.017, -15.969, 23.571], [-16.962, -10.997, 25.818], [-14.397, -10.348, 25.818], [-11.832, -9.7, 25.818], [-18.958, -9.051, 25.818], [-16.392, -8.403, 25.818], [-17.532, -13.591, 25.818], [-14.967, -12.942, 25.818], [-12.402, -12.294, 25.818], [-19.528, -11.645, 25.818], [-18.102, -16.185, 25.818], [-15.537, -15.536, 25.818], [-12.972, -14.888, 25.818], [-20.098, -14.239, 25.818], [-13.827, -7.754, 25.818], [-16.107, -18.13, 25.818], [-23.233, -17.482, 25.818], [-20.668, -16.833, 25.818]]}, "structure_relaxed_by_DFT": {"cell_angstrom": [[-9.691, 0.0, 0.0], [-4.846, -11.024, 0.0], [0.0, 0.0, 31.318]], "elements": ["O", "O", "O", "O", "O", "O", "O", "O", "Ta", "Ta", "Ta", "Ta", "Ta", "Ta", "Ta", "Ta", "O", "O", "O", "O", "O", "O", "O", "O", "O", "O", "O", "O", "O", "O", "O", "O", "O", "O", "O", "O", "O", "O", "O", "O", "Ta", "Ta", "Ta", "Ta", "Ta", "Ta", "Ta", "Ta", "O", "O", "O", "O", "O", "O", "O", "O", "O", "O", "O", "O", "O", "O", "O", "O", "Ta", "Ta", "Ta", "Ta", "Ta", "Ta", "Ta", "Ta", "O", "O", "O", "O", "O", "O", "O", "O", "O", "O", "O", "O", "O", "O", "O", "O", "O", "O", "O", "O", "O", "O", "O", "O", "Ta", "Ta", "Ta", "Ta", "Ta", "Ta", "Ta", "Ta", "O", "O", "O", "O", "O", "O", "O", "O", "Pd", "Pd", "Pd", "Pd", "Pd", "Pd", "Pd", "Pd", "Pd", "Pd", "Pd", "Pd", "Pd", "Pd", "Pd", "Pd", "Pd", "Pd", "Pd", "Pd", "Pd", "Pd", "Pd", "Pd", "Pd", "Pd", "Pd", "Pd", "Pd", "Pd", "Pd", "Pd", "Pd", "Pd", "Pd", "Pd", "Pd", "Pd", "Pd", "Pd", "Pd", "Pd", "Pd", "Pd", "Pd", "Pd", "Pd", "Pd", "Pd", "Pd", "Pd", "Pd", "Pd", "Pd", "Pd", "Pd", "Pd", "Pd", "Pd", "Pd", "Pd", "Pd", "Pd", "Pd", "Pd", "Pd", "Pd", "Pd"], "positions_angstrom": [[-9.545, -5.083, 5.5], [-4.699, -5.083, 5.5], [-9.545, -10.595, 5.5], [-4.699, -10.595, 5.5], [-4.989, -2.327, 5.5], [-9.835, -2.327, 5.5], [-4.989, -7.839, 5.5], [-9.835, -7.839, 5.5], [-8.612, -1.079, 6.303], [-3.766, -1.079, 6.303], [-8.612, -6.591, 6.303], [-3.766, -6.591, 6.303], [-5.924, -3.836, 6.302], [-10.769, -3.836, 6.302], [-5.924, -9.348, 6.302], [-10.769, -9.348, 6.302], [-7.401, -2.585, 6.341], [-2.555, -2.585, 6.341], [-7.401, -8.098, 6.341], [-12.247, -8.098, 6.341], [-11.979, -10.855, 6.339], [-7.133, -10.855, 6.339], [-7.133, -5.342, 6.339], [-11.979, -5.342, 6.339], [-9.205, -0.983, 8.094], [-4.359, -0.983, 8.094], [-9.205, -6.495, 8.094], [-4.359, -6.495, 8.094], [-5.333, -3.739, 8.094], [-10.179, -3.739, 8.094], [-5.333, -9.252, 8.094], [-10.179, -9.252, 8.094], [-6.991, -1.868, 9.439], [-2.145, -1.868, 9.439], [-6.991, -7.38, 9.439], [-11.836, -7.38, 9.439], [-7.547, -4.624, 9.439], [-2.701, -4.624, 9.439], [-7.547, -10.136, 9.439], [-12.393, -10.136, 9.439], [-6.042, -3.396, 9.828], [-10.888, -3.396, 9.828], [-6.042, -8.908, 9.828], [-10.888, -8.908, 9.828], [-8.495, -0.64, 9.827], [-3.649, -0.64, 9.827], [-8.495, -6.152, 9.827], [-3.649, -6.152, 9.827], [-5.196, -5.192, 10.637], [-10.042, -5.192, 10.637], [-5.196, -10.705, 10.637], [-10.042, -10.705, 10.637], [-9.341, -2.436, 10.637], [-4.496, -2.436, 10.637], [-9.341, -7.949, 10.637], [-4.496, -7.949, 10.637], [-6.921, -3.5, 11.747], [-2.074, -3.502, 11.751], [-6.923, -9.01, 11.753], [-11.765, -9.013, 11.75], [-7.617, -0.745, 11.749], [-2.772, -0.744, 11.746], [-7.617, -6.257, 11.752], [-2.776, -6.256, 11.754], [-6.068, -5.303, 12.548], [-10.929, -5.294, 12.583], [-6.071, -10.805, 12.556], [-10.917, -10.808, 12.556], [-8.471, -2.545, 12.549], [-3.623, -2.542, 12.546], [-8.469, -8.05, 12.568], [-3.613, -8.052, 12.571], [-5.125, -1.313, 12.951], [-9.97, -1.311, 12.948], [-5.126, -6.828, 12.953], [-9.975, -6.826, 12.949], [-9.419, -4.069, 12.953], [-4.564, -4.07, 12.947], [-9.414, -9.582, 12.953], [-4.569, -9.582, 12.949], [-7.765, -2.201, 14.288], [-2.901, -2.198, 14.282], [-7.79, -7.702, 14.315], [-12.605, -7.716, 14.305], [-6.765, -4.941, 14.286], [-11.628, -4.974, 14.322], [-6.79, -10.471, 14.294], [-11.622, -10.456, 14.293], [-9.474, -0.46, 15.928], [-4.624, -0.447, 15.898], [-9.434, -5.924, 15.924], [-4.563, -5.909, 15.934], [-5.124, -3.144, 15.955], [-9.983, -3.186, 15.915], [-5.084, -8.705, 15.811], [-9.904, -8.736, 16.011], [-8.433, -2.068, 16.051], [-3.553, -2.025, 16.042], [-8.411, -7.527, 16.104], [-3.582, -7.548, 16.09], [-6.12, -4.772, 16.054], [-10.989, -4.806, 16.123], [-6.118, -10.288, 16.056], [-10.992, -10.327, 16.072], [-7.591, -3.707, 16.784], [-2.72, -3.635, 16.802], [-7.442, -9.092, 16.851], [-12.398, -9.206, 16.791], [-7.029, -0.935, 16.79], [-2.229, -0.833, 16.825], [-6.962, -6.394, 16.789], [-11.816, -6.478, 16.822], [-17.099, -11.243, 18.955], [-14.573, -10.504, 18.87], [-12.03, -9.808, 18.91], [-19.143, -9.231, 18.914], [-16.567, -8.629, 18.948], [-17.648, -13.827, 18.925], [-15.074, -13.127, 18.912], [-12.524, -12.412, 18.901], [-19.65, -11.831, 18.89], [-18.253, -16.367, 18.969], [-15.636, -15.707, 18.935], [-13.087, -15.038, 18.906], [-20.211, -14.432, 18.904], [-14.005, -7.904, 18.888], [-16.267, -18.251, 18.921], [-23.399, -17.665, 18.926], [-20.832, -17.043, 18.88], [-18.536, -10.652, 21.206], [-15.975, -10.008, 21.229], [-13.423, -9.349, 21.229], [-10.858, -8.684, 21.201], [-17.984, -8.056, 21.233], [-19.099, -13.241, 21.202], [-16.532, -12.61, 21.243], [-13.967, -11.947, 21.198], [-11.411, -11.265, 21.2], [-19.702, -15.838, 21.203], [-17.115, -15.196, 21.257], [-14.53, -14.543, 21.214], [-21.666, -13.864, 21.217], [-20.276, -18.43, 21.209], [-17.703, -17.785, 21.242], [-15.126, -17.135, 21.244], [-22.256, -16.472, 21.219], [-19.991, -10.127, 23.507], [-17.426, -9.478, 23.507], [-14.86, -8.83, 23.507], [-12.295, -8.182, 23.507], [-9.729, -7.533, 23.507], [-20.561, -12.721, 23.507], [-17.996, -12.072, 23.507], [-15.43, -11.424, 23.507], [-12.865, -10.776, 23.507], [-21.131, -15.315, 23.507], [-18.566, -14.666, 23.507], [-16.0, -14.018, 23.507], [-13.435, -13.37, 23.507], [-21.701, -17.909, 23.507], [-19.136, -17.26, 23.507], [-16.57, -16.612, 23.507], [-14.005, -15.964, 23.507], [-16.95, -10.992, 25.754], [-14.385, -10.343, 25.754], [-11.82, -9.695, 25.754], [-18.946, -9.046, 25.754], [-16.38, -8.398, 25.754], [-17.52, -13.586, 25.754], [-14.955, -12.937, 25.754], [-12.39, -12.289, 25.754], [-19.516, -11.64, 25.754], [-18.09, -16.18, 25.754], [-15.525, -15.531, 25.754], [-12.96, -14.883, 25.754], [-20.086, -14.234, 25.754], [-13.815, -7.749, 25.754], [-16.095, -18.125, 25.754], [-23.221, -17.477, 25.754], [-20.656, -16.828, 25.754]]}, "run_times": ["search of a film's placings with PET-MAD (180 atoms): 162 s on 16 vCPUs (Intel Xeon).", "r²SCAN+rVV10 relaxation of a slab, 5 runs (68 to 180 atoms): 42 to 759 s each on 16 vCPUs (AMD EPYC, Intel Xeon).", "r²SCAN+rVV10 levels of a slab (180 atoms): 189 s on 16 vCPUs (AMD EPYC)."]}